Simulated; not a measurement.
{"formula": "Ni2ZnGe", "space_group": "Fm-3m", "property": "vacancy", "of": {"defect": "Zn vacancy", "ends_as": "Ni on Zn's site beside a vacancy of Ni", "charge": 0}, "method": {"name": "r²SCAN supercell, relaxed in a fixed cell", "program": "dft", "known_error": "In 25 pure metals the vacancy's energy was 0.3 eV from the measured one on average and up to 1.1 eV off; no alloy or metallic compound was checked, and of magnetic compounds only two oxides, whose O vacancies were 0.3 and 0.9 eV too high."}, "notes": ["It is in a supercell of 64 atoms that repeats every 9.9 Å.", "In the compound the chemical potential of Zn is at most its element's, and wherever it is lower, the vacancy costs less by as much."], "caution": "Some of these results are doubtful; see the notes after them.", "values": {"formation_energy_with_its_atom_put_in_its_element_eV": 0.11, "the_same_with_no_atom_moved_eV": 0.72, "element_as": "hcp Zn (space group P6_3/mmc)", "change_of_net_moment_muB": 0.0}, "structure": {"cell": {"a": 5.736}, "sites": [["Ni", "8c", 0.25, 0.25, 0.25], ["Zn", "4a", 0, 0, 0], ["Ge", "4b", 0.5, 0.5, 0.5]], "relaxed_in": "r²SCAN", "starting_structure": "a calculated one from the Materials Project"}, "ground_state": {"method": "r²SCAN", "program": "dft", "energy_above_hull_meV_per_atom": 49, "magnetic_order": "none"}, "notes_on_the_results": {"notes": ["The energy with no atom moved is rough, since it adds the gain by relaxing as found on the relaxation's coarser k-points.", "Relaxing moves the nearest atoms: 8 Ni by between 1.91 Å inwards and 0.13 Å outwards; 6 Ge by between 0.09 Å inwards and 0.01 Å outwards. One Ni atom moves into the empty site and leaves its own, so the defect is an antisite beside a vacancy of Ni. The distances that shorten by 0.4 Å or more, to under 3.6 Å, are 1 Ni–Ni from 4.97 to 2.48 Å, 3 Ni–Ni from 4.06 to 2.64 Å and 3 Ge–Ni from 4.76 to 3.25 Å.", "The final run's finer k-points lowered the vacancy's energy by 0.15 eV, which is included. One Ge lies 6.4 Å away, about as far as the supercell reaches, yet its bond to one Zn, which is 4.1 Å from the defect, goes from 2.87 to 3.02 Å. So the distortion may be that of the defect and its copies together, and a lone one's may differ. A learned potential (PET-OMat) gave DFT its first guess. It also pushed the atoms around this vacancy to look for other minima, and the lowest that it reached in that way led DFT to the form that counts. Such a search can miss a still lower one. Also relaxed: the same site from its first guess, 0.51 eV higher (its largest move is Ni's 0.05 Å). That comparison is only on the relaxation's coarser k-points."]}, "run_times": {"this_property": ["The learned potential PET-OMat, relaxations of a supercell with a vacancy (63 atoms, 1 defect position): 54 s on 16 vCPUs (AMD EPYC).", "r²SCAN relaxation in a fixed cell, 3 runs (3×3×3 k-mesh): from 19 s (63 atoms, 4 steps) to 2.0 min (64 atoms, 5 steps) on 16 vCPUs (Intel Xeon), summing to 3.4 min.", "r²SCAN single point, 5 runs (63 atoms): from 18 s to 1.8 min (both of those: 3×3×3 k-mesh, spin-polarised) on 16 vCPUs, summing to 5.3 min.", "r²SCAN single point, 3 runs: from 4 s (4 atoms, 432 k-points) to 39 s (63 atoms, 3×3×3 k-mesh) on 4 vCPUs (Intel Xeon), summing to 50 s.", "Together these used 2.6 vCPU-hours.", "Its runs, timed or not, include those on the perfect crystal, but not any shared ones behind its element's energy."]}}